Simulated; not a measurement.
{"formula": "BaBiIO6", "space_group": "P312", "property": "Bader charges", "method": {"name": "r²SCAN, with Bader's analysis of the density", "program": "our DFT code", "known_error": "In our tests on over 100 crystals, our DFT code's and VASP's mean charges of an element differed by 0.01 e in the median, and by about 0.3 e at most, in perchlorates, where our DFT code's match a calculation with all the electrons."}, "notes": ["A Bader charge is not an oxidation state: in a salt it's usually smaller, and in an alloy it also counts how the atoms share the space.", "Our own script averages the atoms' charges, and gives any maximum of the density on a bond between two like atoms of a non-metal or metalloid to those atoms.", "The values leave out spin–orbit coupling.", "The remaining notes are on the crystal's structure and ground state.", "With spin–orbit coupling a gap in r²SCAN is usually too narrow, so it needn't be nearer the real one than the gap without."], "structure": {"cell": {"a": 5.776, "c": 5.441}, "sites": [["Ba", "1a", 0, 0, 0], ["Bi", "1d", "1/3", "2/3", 0.5], ["I", "1f", "2/3", "1/3", 0.5], ["O", "6l", 0.4042, 0.0593, 0.6995]], "relaxed_in": "r²SCAN", "starting_structure": "a calculated one from the Alexandria database"}, "values": {"mean_charges_e": {"Ba": 1.71, "Bi": 1.98, "I": 3.61, "O": -1.22}, "mean_basin_volumes_Å3": {"Ba": 27.0, "Bi": 19.7, "I": 8.6, "O": 16.8}}, "ground_state": {"method": "r²SCAN", "program": "our DFT code", "energy_above_hull_meV_per_atom": 32, "magnetic_order": "none"}, "notes_on_the_results": {"notes": ["The remaining notes are on the crystal's structure and ground state.", "Without spin–orbit coupling, a wide gap in r²SCAN of an oxide of Bi is typically within about 10% of the measured edge of absorption."]}, "run_times": {"this_property": ["Our DFT code, r²SCAN single point with Bader charges (9 atoms, 7×7×7 k-mesh): 28 s on 4 vCPUs (Intel Xeon)."]}}